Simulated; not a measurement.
{"formula": "TaIrCu", "space_group": "Imm2", "property": "plasma frequency and Fermi velocity", "method": {"name": "r²SCAN", "program": "The DFT code and BoltzTraP2 26.3.1", "known_error": "In our tests on 28 metals, its plasma frequencies missed the measured ones by 13% in the median and were mostly too high, most of all in the magnets Fe and FeSn, at 1.7 and 2.6 times the measured."}, "notes": ["BoltzTraP2 interpolated the bands from 711 irreducible k-points. The sums over the Fermi surface are at 300 K, without spin–orbit coupling. The plasma frequency is Drude's, unscreened. All electrons are taken to have one mean free path λ, which isn't calculated. Correlations that make electrons heavier are left out."], "values": {"plasma_frequency_eV": 4.98, "rms_fermi_velocity_1e5_m_per_s": 5.29, "resistivity_times_mean_free_path_1e-16_ohm_m2": 11.1, "lowest_plasma_frequency_eV": 2.83, "highest_plasma_frequency_eV": 6.26, "resistivity_times_mean_free_path_along_best_axis_1e-16_ohm_m2": 6.45, "resistivity_times_mean_free_path_along_worst_axis_1e-16_ohm_m2": 34.7}, "structure": {"cell": {"a": 2.856, "b": 3.737, "c": 8.172}, "sites": [["Ta", "2a", 0, 0, 0], ["Ir", "2a", 0, 0, 0.3317], ["Cu", "2a", 0, 0, 0.6701]], "relaxed_in": "r²SCAN", "starting_structure": "a calculated one from the Alexandria database"}, "ground_state": {"method": "r²SCAN", "program": "dft", "energy_above_hull_meV_per_atom": 46, "magnetic_order": "none"}, "notes_on_the_results": {"notes": ["The plasma frequency is 6.26 eV along a, 5.23 along b and 2.83 along c, with a root mean square of 4.98. On their own k-mesh, these sums have 0.49 states per eV and atom at the Fermi level.", "The resistivity times λ is 6.45 × 10⁻¹⁶ Ω m² along a, 11.4 along b and 34.7 along c, with a harmonic mean of 11.1."]}, "run_times": {"this_property": ["r²SCAN single point with band energies, 3 runs (3 atoms, 1,125 k-points): from 14 s (bands at 711 k-points) to 21 s (bands at 320 k-points) on 4 vCPUs (AMD EPYC), summing to 54 s.", "BoltzTraP2, band interpolation and Boltzmann transport, 2 runs (3 atoms, 3 bands): 10 s (711 irreducible k-points) and 11 s (308 irreducible k-points) on 4 vCPUs (AMD EPYC).", "Together these used 5.0 vCPU-minutes."]}}